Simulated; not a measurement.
{"formula": "Li2CaMnCl6", "space_group": "R3", "property": "orbital make-up of the electronic states", "method": {"name": "r²SCAN+U (U = 1.7 eV on Mn), with Löwdin's projections of the states", "program": "our DFT code", "known_error": "In our tests on eleven compounds of Cr to Ni, VASP's U, which acts on other orbitals than our DFT code's, gave the d states 1 to 9 points more of the valence edge, in one made the lowest empty state another band's, and moved the d states' centre up by up to 0.4 eV and the anion's p down by up to 0.6 in the five where those were compared, while another choice of orbitals often changes a share by 10 to 60% of itself."}, "notes": ["Our DFT code projects the states on free atoms' orbitals, made orthogonal by Löwdin's method, and our own script averages over energy, so counts and shares are approximate.", "A shell's centre is the mean energy of the middle 80% of its filled states, over all its element's atoms, and its marks are the means around their 10% and 90% points. Its count includes its share of the bonds, so a formally empty shell has one too.", "Energies are from the valence-band top, and states are counted down to −12 eV, or −17 for Cl 3p. A shell may have gaps between its marks, so its centre is a mean and needn't be a level. Weight in a distant band can pull a mark far out, and the centre too.", "The U lowers the filled states of the shell that it acts on and raises the empty ones, so these figures depend on its size.", "The shares of the highest filled and the lowest empty state are means over any states that are degenerate with them. Those within 0.3 eV can differ, since a flatter band nearby can outweigh that state.", "The rest of the states lies in shells that aren't named, such as most elements' outer s, or in no orbital, as between the atoms. Most metals' empty p shells aren't projected on, so their neighbours' counts and shares take in part of that weight.", "The empty d shell of Ca is projected on for the shares, and not for the counts.", "The d shell of Ca is wide enough to take in part of the neighbours' states, so its weight in the filled states can be too high.", "The remaining notes are on the crystal's structure and ground state.", "In our tests on five chlorides and bromides, the gap in r²SCAN with a U was up to 1.5 eV too narrow.", "r²SCAN+U can choose the wrong magnetic order, or give one to a crystal that really has none."], "caution": "The crystal's structure or ground state is in some doubt; see the notes after the results.", "structure": {"cell": {"a": 6.51, "c": 17.919}, "sites": [["Li", "3a", 0, 0, 0], ["Li", "3a", 0, 0, 0.4978], ["Ca", "3a", 0, 0, 0.197], ["Mn", "3a", 0, 0, 0.6942], ["Cl", "9b", 0.0105, 0.3435, 0.7638], ["Cl", "9b", 0.0218, 0.7072, 0.6016]], "relaxed_in": "r²SCAN+U (U = 1.7 eV on Mn)", "starting_structure": "a calculated one from the Alexandria database"}, "values": {"filled_shells": {"Mn 3d": {"electrons_per_atom": 5.2, "centre_eV": -2.51, "lower_mark_eV": -3.7, "upper_mark_eV": -0.4}, "Cl 3p": {"electrons_per_atom": 5.7, "centre_eV": -1.9, "lower_mark_eV": -3.3, "upper_mark_eV": -0.8}}, "shares_within_0.3_eV_of_the_valence_band_top_percent": {"Cl 3p": 64, "Mn 3d": 33, "Ca 3d": 1, "the rest": 2}, "shares_within_0.3_eV_of_the_conduction_band_bottom_percent": {"Mn 3d": 90, "Ca 3d": 2, "Cl 3p": 2, "the rest": 5}, "shares_of_the_highest_filled_state_percent": {"Cl 3p": 66, "Mn 3d": 32, "Ca 3d": 1, "the rest": 1}, "shares_of_the_lowest_empty_state_percent": {"Mn 3d": 86, "Ca 3d": 5, "Cl 3p": 1, "the rest": 8}, "other_spins_edge_below_the_valence_band_top_eV": 0.7, "other_spins_edge_above_the_conduction_band_bottom_eV": 0.44, "top_and_bottom_have_opposite_spins": true}, "ground_state": {"method": "r²SCAN+U", "program": "our DFT code", "energy_above_hull_meV_per_atom": 22, "magnetic_order": "ferromagnetic", "kind_of_order_is_decided_in_this_method": false}, "notes_on_the_results": {"notes": ["The remaining notes are on the crystal's structure and ground state.", "The magnetic order is undecided, since the lowest states are too close to rank with confidence.", "The gap depends on the order: in r²SCAN+U and on the same k-points, another state, with opposed spins and no net moment, has a gap that is 0.06 eV wider."]}, "run_times": {"this_property": ["Our DFT code, r²SCAN+U single point with density of states, 2 runs (10 atoms, 5×5×5 k-mesh, 11×11×11 k-mesh for the density of states, spin-polarised): 78 to 79 s each on 16 vCPUs (Intel Xeon).", "Of these, the runs added for the analysis of the shells (methods run: r²SCAN+U) used 21 vCPU-minutes.", "Of these, the runs added for the analysis of the band edges (methods run: r²SCAN+U) used 21 vCPU-minutes.", "A calculation may also rest on runs that weren't added for it."]}}